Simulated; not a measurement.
{"property": "core-level binding energies and their shifts (XPS)", "surface": "bare wurtzite ZnO(10-10)", "species": "MeOH (methanol), adsorbed whole. Its O is bonded to 1 Zn of the surface. It donates 1 hydrogen bond.", "structure_from": "r²SCAN+rVV10 in our DFT code relaxed it, after a search with a learned potential. It's the lowest structure found in which the adsorbate stays whole, and its reactions, which may lead lower, weren't searched for. In that functional it lies at -1.44 eV from the clean slab and the free adsorbate.", "series": ["Core levels after adsorption of water and the alcohols, ROH, on bare wurtzite ZnO(10-10), changing the group R", "Core levels after adsorption of MeOH on the bare nonpolar faces of hexagonal semiconductors, changing the compound", "Core levels after adsorption of MeOH on bare oxides, changing the oxide", "Core levels after adsorption of MeOH on wurtzite ZnO(10-10), changing how the surface is ended"], "slab": "The slab was cut from the bulk crystal, with 4 bilayers, of which the lowest 2 are held. Its back is bare and relaxed. Here its cell has 64 Zn, 65 O, C and 4 H in all, on 1.34 nm², which makes 0.75 of the added species per nm².", "definition": "A binding energy is the energy that takes one electron out of that atom's core shell, with the other electrons relaxed and the nuclei held, as in the main line of an X-ray photoelectron spectrum (XPS). It counts from the clean face's vacuum level, with the substrate's own lines held where they are on the clean face, as spectra are aligned in practice. A measured spectrum counts from the sample's Fermi level, and so lies several eV lower, so it's the distances between the lines here, the substrate's included, that compare with one. A shift is this line less the other, so that a positive one is a higher binding energy. Its initial-state part is the change in the depth of the shell's Kohn–Sham level without a hole, and its final-state part is the rest, which is negative where the hole is better screened. Satellites, multiplets and vibrations are left out.", "method": "Plane-wave PAW DFT in VASP 6.6.1, in r²SCAN, HSE06 and PBEsol, all on that one structure, with a cutoff of 450 eV, real-space projectors, Gaussian smearing of 0.05 eV, the Γ point, and the Coulomb kernel cut off across the vacuum. The PAW files are Zn, O, C and H. Each energy is the difference of two self-consistent total energies, with and without the hole (ΔSCF). The hole is spherical and has no spin, and the rest of the core is frozen. The runs have no spin. The electron leaves the slab. Our own classical correction turns the thin slab, with a hole in every cell, into a thick solid with one hole. It treats the hole as a charge in a layered dielectric (after Komsa and Pasquarello, Phys. Rev. Lett. 110, 095505, 2013), whose permittivity is the slab's own answer to a field in r²SCAN. With a hole the bands' fillings are held, with few or no empty bands, so VASP's warnings of too few bands and of their order are expected. The energy is minimised until a step gains under 3 meV, or for at most 16 steps (twice, if those still gain over 30), in PBEsol from the ground state's orbitals, and then in each other functional from the last one's. That aims at the state which grows out of the ground state, though where the hole pulls an empty level down, electrons can drift into it. Charges are Bader's, from critic2, and count the hole's own. They're only a rough guide to a shift, since a hole makes its atom's basin swell, and the border between two atoms of one element moves easily. So a species' gain of Bader electrons overstates what the hole draws from the slab, most of all where its atom is bonded to the surface. A bond here is a distance within about 0.4 Å of the sum of two covalent radii.", "scale": "The calculation gives only differences, so each functional is made to match one measured line of each element, which no shift depends on: O 1s at 539.9 eV in H2O gas (as given by Ozaki et al., 2016); C 1s at 290.84 eV in CH4 gas (as given by Wang and Chong, 2025); Zn 2p3/2 at 1021.8 eV from the Fermi level in zinc (as given by the X-Ray Data Booklet), with HSE06 made to match r²SCAN on ZnMe2 gas instead. ", "known_errors": "Our lab check was on OH, water and small molecules on oxides, half of them on TiO₂. r²SCAN missed 14 measured shifts between two lines of one element in one sample by 0.30 eV on average, or 11% of their mean size (HSE06 by 0.31 eV and PBEsol by 0.29 eV), and by 1.1 at most, and had the right sign in 14 of the 14 of 0.2 eV or more. It missed 4 distances between lines of unlike elements by 0.34 eV on average, or 0.16% (HSE06 by 0.26 eV and PBEsol by 0.53 eV), and by 0.5 at most. That met our own marks. The scale of Zn is set in a metallic crystal, and carries over to other materials less well. On such scales r²SCAN's binding energies of gases were off from measurements by -0.1 to +0.1 eV for Sn, -1.2 to -0.3 eV for Ti, -1.1 to -0.3 eV for Cr, +0.3 to +0.4 eV for Fe and +0.2 to +0.9 eV for Co (at most 0.3%), and no other element was tested. A distance between such a line and another element's has that error too, and shifts between like compounds should be surer. On the molecules by which we chose the PAW files, r²SCAN's shifts differed on average from those of all-electron PySCF, whose whole core relaxes, by 0.03 eV for O (2%; 8 molecules; 0.05 eV in the final-state part alone), 0.05 eV for C (1%; 10 molecules; 0.03 eV in the final-state part alone) and 0.14 eV for Zn (6%; 3 molecules; 0.29 eV in the final-state part alone). In tests on a few insulators and semiconductors, a line moved by 0.03 eV on average and 0.16 at most with the holes twice as far apart, at the same coverage (21 holes, in PBEsol); by 0.03 eV on average and 0.10 at most with a thicker slab (9 holes, in PBEsol); by 0.01 eV on average and 0.08 at most with a finer k-mesh (15 holes, in PBEsol); by 0.03 eV on average and 0.13 at most with a cutoff of 600 eV and exact projectors (9 holes, in r²SCAN). Between our thin slabs of one compound, the distance of the substrate's own lines from each other varies by up to about 0.4 eV (0.7 in SrTiO₃). No shift of a surface species from a free molecule was checked against measurements, and such a one also has the error of the face's vacuum level. The lines are for this coverage, and include the field of the species in the other cells. In three PBEsol tests outside metals, a quarter of the coverage moved a line by 0.14 to 0.37 eV, or 14 to 27% of the species' change to the vacuum level. A line also depends on its structure: bonds 0.02 Å shorter moved one molecule's Hf 4f by 0.22 eV.", "substrate": {"about": "Its own lines are of a hole on one atom near the clean slab's middle, which is only 5 Å under its outermost atoms, moved by their initial-state shifts to the mean of that element's atoms there.", "binding_energy_eV": {"Zn 2p3/2": {"r²SCAN": 1026.1, "HSE06": 1026.16, "PBEsol": 1026.03}, "O 1s": {"r²SCAN": 535.47, "HSE06": 535.37, "PBEsol": 535.62}}, "electronic_permittivity_in_the_slab's_middle_in_r²SCAN": 4.6, "change_of_the_vacuum_level_from_the_clean_face's_in_r²SCAN_eV": -0.32}, "lines": [{"line": "O 1s", "atom": "O1", "which_is": "O in MeOH, bonded to H and C, and to Zn of the surface", "atoms_like_it_with_itself": 1, "bond_lengths_ang": {"H": [1.02], "C": [1.44], "surface Zn": [2.03]}, "hydrogen_bonds": ["donated to O, 1.57 Å from the H"], "height_over_the_clean_face's_outermost_heavy_atom_ang": 1.6, "binding_energy_eV": {"r²SCAN": 538.07, "HSE06": 538.08, "PBEsol": 538.08}, "shifts": [{"from": "the substrate's own line", "eV": {"r²SCAN": 2.61, "HSE06": 2.71, "PBEsol": 2.46}, "initial-state_part_in_r²SCAN_eV": 1.02, "final-state_part_in_r²SCAN_eV": 1.59}, {"from": "free MeOH's O bonded to H and C", "eV": {"r²SCAN": -1.03, "HSE06": -1.02, "PBEsol": -1.1}, "initial-state_part_in_r²SCAN_eV": 1.24, "final-state_part_in_r²SCAN_eV": -2.27}], "in_r²SCAN": {"bader_charge_without_and_with_the_hole_e": [-1.24, -0.76], "species'_gain_of_bader_electrons_with_the_hole": 0.22, "correction_for_the_hole's_images_already_included_eV": 2.62}}, {"line": "C 1s", "atom": "C2", "which_is": "C in MeOH, bonded to 3 H and O", "atoms_like_it_with_itself": 1, "bond_lengths_ang": {"H": [1.09, 1.09, 1.1], "O": [1.44]}, "height_over_the_clean_face's_outermost_heavy_atom_ang": 2.4, "binding_energy_eV": {"r²SCAN": 291.81, "HSE06": 291.89, "PBEsol": 291.67}, "shifts": [{"from": "free MeOH's C bonded to 3 H and O", "eV": {"r²SCAN": -0.69, "HSE06": -0.63, "PBEsol": -0.81}, "initial-state_part_in_r²SCAN_eV": 0.85, "final-state_part_in_r²SCAN_eV": -1.54}], "in_r²SCAN": {"bader_charge_without_and_with_the_hole_e": [0.41, -0.61], "species'_gain_of_bader_electrons_with_the_hole": 0.15, "correction_for_the_hole's_images_already_included_eV": 2.76}}, {"line": "Zn 2p3/2", "atom": "Zn3", "which_is": "surface Zn bonded to 3 O, and to O of the species", "atoms_like_it_with_itself": 1, "bond_lengths_ang": {"O": [1.87, 1.98, 2.0], "species O": [2.03]}, "height_over_the_clean_face's_outermost_heavy_atom_ang": 0.0, "binding_energy_eV": {"r²SCAN": 1026.29, "HSE06": 1026.36, "PBEsol": 1026.23}, "shifts": [{"from": "the substrate's own line", "eV": {"r²SCAN": 0.19, "HSE06": 0.2, "PBEsol": 0.2}, "initial-state_part_in_r²SCAN_eV": -0.02, "final-state_part_in_r²SCAN_eV": 0.21}], "in_r²SCAN": {"bader_charge_without_and_with_the_hole_e": [1.29, 1.88], "correction_for_the_hole's_images_already_included_eV": 2.37}}], "agreement_of_the_functionals": {"shifts_whose_sign_they_agree_on": 4, "shifts_whose_sign_they_disagree_on": 0, "their_mean_span": "0.13 eV, or 12% of the shifts' mean size"}, "clean_face's_top_atoms'_binding_energies_in_r²SCAN_eV": ["O bonded to 3 Zn, 0.0 Å deep: 534.74", "Zn bonded to 3 O, 0.3 Å deep: 1026.92", "Zn bonded to 4 O, 0.8 Å deep: 1025.75", "O bonded to 4 Zn, 1.0 Å deep: 535.83"], "structure": {"about": "In Å, with z along the outward normal. The atoms with lines are numbered, and the rest of the species and the slab's nearest atoms follow.", "cell_ang": [[12.903, 0.0, 0.0], [0.0, 10.392, 0.0], [0.0, 0.0, 23.0]], "atoms": ["O1 0.00 0.00 0.00", "C2 1.20 0.04 0.79", "Zn3 -0.09 1.25 -1.59", "H 1.02 -0.46 1.75", "H 2.03 -0.45 0.27", "H 1.44 1.09 0.98", "H -0.07 -0.91 -0.44", "O -0.09 -2.02 -1.55", "O -0.08 3.12 -1.55", "O -1.69 0.53 -2.52", "O 1.51 0.54 -2.55", "Zn 1.54 -1.41 -2.46", "Zn -1.73 -1.42 -2.43", "O 3.11 -2.04 -1.56", "Zn -1.68 3.73 -2.38", "Zn 1.50 3.74 -2.38", "Zn 3.12 1.36 -1.94", "Zn -1.68 1.17 -4.41", "Zn -3.30 1.35 -1.92", "Zn 1.50 1.18 -4.42", "Zn -0.09 -3.85 -1.90"]}, "run_times": ["the ground state of a slab in VASP, in PBEsol and then r²SCAN and then HSE06, with its answer to a field (134 atoms): 5,137 s on 16 vCPUs (AMD EPYC).", "a core hole of a slab in VASP, in PBEsol and then r²SCAN and then HSE06, 3 runs (134 atoms): 1,973 to 2,628 s each on 16 vCPUs (AMD EPYC, Intel Xeon)."]}